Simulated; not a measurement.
{"formula": "C40H24N2Ni2O10", "space_group": "P-1", "property": "refractive index and optical absorption", "method": {"name": "r²SCAN+rVV10 by independent particles, moved to HSE06's gap, without excitons, local fields, phonons or spin–orbit coupling", "program": "dft", "known_error": "We have no test on magnets, and in our tests on 54 other crystals with direct gaps over 1.2 eV, it missed the refractive index measured below the gap by 3% on average."}, "notes": ["In a magnet one shift for all transitions is crude, and those within an ion's own shell, which colour many such crystals, are missing. Local fields would lower the index and the absorption most for light polarised perpendicular to its layers. In our tests on four layered semiconductors, that index less the one within the layers was 0.2 to 0.6 too high, so a large birefringence may be half the real one, and a small one many times too small or of the wrong sign.", "The onsets share the error of HSE06's gap. In our tests on 44 magnetic insulators of 3d metals, HSE06 missed the measured gap, mostly an edge of absorption, by 0.7 eV on average, and was usually too wide.", "Coordinates of k are in the reciprocal axes of the conventional cell.", "The remaining notes are on the crystal's structure and ground state.", "Without a U, the gap in r²SCAN+rVV10 of a compound with moments on an open d shell can be several times too narrow.", "r²SCAN+rVV10 can choose the wrong magnetic order, or give one to a crystal that really has none."], "values": {"refractive_index_at_long_wavelengths": 1.73, "electronic_permittivity": 2.98, "refractive_index_at_589_nm": 1.77, "refractive_index_at_589_nm_by_polarisation": {"nearly perpendicular to the ac plane": 1.62, "at 34° from a": 1.8, "at 45° from c": 1.89}, "birefringence_at_long_wavelengths": 0.242, "birefringence_at_589_nm": 0.268, "abbe_number": 22, "onset_of_direct_absorption_at_1_per_μm_eV": 3.9, "onset_above_band_gap_eV": 0.27, "onset_of_direct_absorption_at_10_per_μm_eV": 4.23, "direct_absorption_at_589_nm_per_μm": 0, "efficiency_of_an_ideal_solar_cell_0.5_μm_thick_by_direct_absorption_percent": 0.2}, "structure": {"cell": {"a": 9.385, "b": 9.114, "c": 11.758, "alpha": 74.42, "beta": 79.31, "gamma": 65.23}, "sites": [["N", "2i", 0.241, 0.0232, 0.2619], ["H", "2i", -0.0059, 0.4413, 0.8868], ["H", "2i", 0.0851, 0.7017, 0.23], ["H", "2i", 0.0631, 0.1877, 0.1558], ["H", "2i", 0.2544, 0.3673, 0.4875], ["H", "2i", 0.2327, 0.1816, 0.9709], ["H", "2i", 0.2592, 0.3113, 0.2849], ["H", "2i", 0.2773, 0.5298, 0.1086], ["H", "2i", 0.3433, 0.4961, 0.6051], ["H", "2i", 0.3779, 0.1619, 0.8227], ["H", "2i", 0.4334, 0.8595, 0.3531], ["H", "2i", 0.4855, 0.1518, 0.4075], ["H", "2i", 0.485, 0.4062, 0.9364], ["Ni", "2i", 0.0937, 0.0244, 0.4088], ["C", "2i", 0.0061, 0.3455, 0.7349], ["C", "2i", 0.0365, 0.2317, 0.5571], ["C", "2i", 0.0506, 0.4234, 0.7996], ["C", "2i", 0.0795, 0.3251, 0.6223], ["C", "2i", 0.173, 0.4777, 0.7537], ["C", "2i", 0.1878, 0.1116, 0.1562], ["C", "2i", 0.1991, 0.3826, 0.5752], ["C", "2i", 0.2234, 0.5494, 0.8306], ["C", "2i", 0.237, 0.8174, 0.6224], ["C", "2i", 0.2472, 0.4561, 0.6412], ["C", "2i", 0.2854, 0.1064, 0.0523], ["C", "2i", 0.3649, 0.5922, 0.7923], ["C", "2i", 0.3643, 0.3383, 0.2624], ["C", "2i", 0.3739, 0.7167, 0.6946], ["C", "2i", 0.3732, 0.4622, 0.1654], ["C", "2i", 0.395, 0.9282, 0.2661], ["C", "2i", 0.4461, 0.006, 0.0546], ["C", "2i", 0.4924, 0.5028, 0.8611], ["C", "2i", 0.4903, 0.2497, 0.3322], ["C", "2i", 0.4996, 0.9172, 0.166], ["O", "2i", 0.0624, 0.8293, 0.389], ["O", "2i", 0.1022, 0.8314, 0.6732], ["O", "2i", 0.1054, 0.2138, 0.4557], ["O", "2i", 0.16, 0.56, 0.9306], ["O", "2i", 0.265, 0.8816, 0.516]], "relaxed_in": "r²SCAN+rVV10", "starting_structure": "a measured one from the Crystallography Open Database"}, "ground_state": {"method": "r²SCAN+rVV10", "program": "dft", "energy_above_hull_meV_per_atom": 213, "magnetic_order": "antiferromagnetic"}, "notes_on_the_results": {"notes": ["Every transition is moved up by 1.55 eV, which makes the least direct gap 3.63 eV, as in HSE06. That is also its band gap.", "The transition across r²SCAN+rVV10's least direct gap, at the zone-boundary point k = (0.5, 0, 0), is forbidden or nearly so: its Kane energy 2|p|²/m is under 0.01 eV. The first transition at that point whose mean Kane energy is 1 eV or more lies 1.51 eV higher.", "Some polarisation reaches 1 per μm at 3.68 eV, and at 4.66 eV all of them do, a spread of 0.98 eV. The first polarisation lies at 42° from b and the last at 48° from c, 90° apart. In between, the strongest absorption falls back to 0.01 per μm, at 3.78 eV.", "Up to 11 eV, the mean ε₂, smoothed by 0.1 eV, has 5 peaks, of which the lowest in energy and the most prominent are 0.80 at 4.3 eV, 3.1 at 5.2 eV, 3.4 at 6.8 eV and 1.2 at 9.4 eV.", "The remaining notes are on the crystal's structure and ground state.", "Its volume ends 5% smaller than in the measured structure from which it began. The calculation leaves out thermal and zero-point expansion."]}, "run_times": {"this_property": ["HSE06 single point with band energies (78 atoms, 8 k-points, bands at 4 k-points, spin-polarised): 1.7 min on 32 vCPUs (AMD EPYC).", "r²SCAN+rVV10 single point with independent-particle optics (78 atoms, 48 k-points, 357 bands, k·p interpolation between the k-points, spin-polarised): 5.4 min on 16 vCPUs (AMD EPYC).", "r²SCAN+rVV10 single point with independent-particle optics (78 atoms, 48 k-points, 1 k-point for the optics, 114 empty bands, spin-polarised): 8.2 min on 16 vCPUs (AMD EPYC).", "Together these used 4.5 vCPU-hours."]}}